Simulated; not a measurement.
{"formula": "InSb3(PO4)6", "space_group": "Pc", "property": "Mössbauer parameters", "of": {"nucleus": "121Sb"}, "method": {"name": "r²SCAN", "program": "dft", "known_error": "In our tests its isomer shifts missed 16 measured ones by 0.5 mm/s on average, and its quadrupole couplings missed 83 measured ones of various elements, three of them Sb's, by 10% in the median."}, "notes": ["The parameters are for atoms at rest. Velocities are for the γ ray of 37.13 keV. The coupling is eQVzz, for the ground level's tabulated quadrupole moment Q of −543 mb (Stone, IAEA, INDC(NDS)-0833, 2021). A site's number counts its element's sites in the structure's order.", "The isomer shift is against InSb, from the density at the nucleus by a straight line that is fitted to the measured shifts of 16 sites. In our tests that line put InSb itself at +0.47 mm/s, and not at zero. How well it ranks similar crystals hasn't been tested.", "Spin–orbit coupling is left out, which can move the gradients at and beside In and Sb. In our tests it moved some heavy elements' by next to nothing, and Bi's in Bi₂Se₃ by over half.", "The remaining notes are on the crystal's structure and ground state.", "The gap in r²SCAN is typically 20 to 30% too narrow, by our tests."], "values": {"sites": {"Sb1": {"isomer_shift_mm_per_s": 10.19, "quadrupole_coupling_mm_per_s": -1.59, "Vzz_1e21_V_per_m2": 3.63, "asymmetry": 0.15, "Vzz_axis": "at 25° to its shortest bond (to O)"}, "Sb2": {"isomer_shift_mm_per_s": 10.17, "quadrupole_coupling_mm_per_s": -1.48, "Vzz_1e21_V_per_m2": 3.38, "asymmetry": 0.05, "Vzz_axis": "at 72° to its shortest bond (to O)"}, "Sb3": {"isomer_shift_mm_per_s": 9.69, "quadrupole_coupling_mm_per_s": 1.41, "Vzz_1e21_V_per_m2": -3.22, "asymmetry": 0.75, "Vzz_axis": "at 23° to its shortest bond (to O)"}}, "mean_isomer_shift_mm_per_s": 10.02}, "structure": {"cell": {"a": 8.405, "b": 8.674, "c": 14.408, "beta": 124.67}, "sites": [["In", "2a", 0.0014, 0.2202, 0.002], ["Sb", "2a", 0.2385, 0.2186, 0.7387], ["Sb", "2a", 0.5085, 0.2818, 0.508], ["Sb", "2a", 0.7396, 0.2828, 0.2377], ["P", "2a", 0.1118, 0.1379, 0.4687], ["P", "2a", 0.3479, 0.3694, 0.9783], ["P", "2a", 0.4131, 0.1315, 0.2694], ["P", "2a", 0.6177, 0.3751, 0.7652], ["P", "2a", 0.8308, 0.0051, 0.6206], ["P", "2a", 0.9124, 0.4976, 0.6313], ["O", "2a", 0.0657, 0.0287, 0.9407], ["O", "2a", 0.1119, 0.4203, 0.6843], ["O", "2a", 0.2003, 0.1729, 0.5938], ["O", "2a", 0.2102, 0.3775, 0.0125], ["O", "2a", 0.2166, 0.1871, 0.1781], ["O", "2a", 0.2598, 0.1823, 0.4416], ["O", "2a", 0.2763, 0.2496, 0.8834], ["O", "2a", 0.3728, 0.4755, 0.434], ["O", "2a", 0.405, 0.0359, 0.8041], ["O", "2a", 0.4777, 0.3324, 0.7977], ["O", "2a", 0.5083, 0.2313, 0.377], ["O", "2a", 0.5086, 0.3511, 0.6367], ["O", "2a", 0.5538, 0.3164, 0.0754], ["O", "2a", 0.56, 0.1333, 0.236], ["O", "2a", 0.6383, 0.0869, 0.5834], ["O", "2a", 0.643, 0.4477, 0.2853], ["O", "2a", 0.7635, 0.3666, 0.5727], ["O", "2a", 0.8018, 0.2855, 0.8302], ["O", "2a", 0.8277, 0.054, 0.0224], ["O", "2a", 0.8609, 0.121, 0.2054], ["O", "2a", 0.8747, 0.3844, 0.0461], ["O", "2a", 0.909, 0.4365, 0.2308], ["O", "2a", 0.9352, 0.2474, 0.3994], ["O", "2a", 0.9997, 0.1179, 0.6959]], "relaxed_in": "r²SCAN", "starting_structure": "a calculated one from the Materials Project"}, "ground_state": {"method": "r²SCAN", "program": "dft", "energy_above_hull_meV_per_atom": 0, "magnetic_order": "none"}, "notes_on_the_results": {"notes": ["By Löwdin's projections, Sb1's valence shell holds 0.90 s and 1.65 p electrons, of which the p orbital along the axis of Vzz holds 0.54 electrons, and the two across it 0.55 each on average; Sb2's valence shell holds 0.89 s and 1.65 p electrons, of which the p orbital along the axis of Vzz holds 0.54 electrons, and the two across it 0.56 each on average; Sb3's valence shell holds 0.92 s and 1.65 p electrons, of which the p orbital along the axis of Vzz holds 0.56 electrons, and the two across it 0.55 each on average. These counts move charge from anions to cations, so they compare only between sites with like neighbours, and to about 0.03 electron. In our tests an imbalance of under 0.2 electron followed the gradient poorly. In a few test crystals an s electron was worth about −19 mm/s of shift, and a p electron +1."]}, "run_times": {"this_property": ["r²SCAN single point with electric field gradients (68 atoms, 54 k-points): 51 s on 16 vCPUs (AMD EPYC).", "r²SCAN single point (68 atoms, 54 k-points): 98 s on 16 vCPUs (AMD EPYC).", "Together these used 40 vCPU-minutes."]}}